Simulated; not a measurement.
{"formula": "LiBO2", "space_group": "I-42d", "property": "Pockels effect", "method": {"name": "r²SCAN perturbation theory for χ⁽²⁾, the Raman tensors, the Born charges and the vibrations at Γ, in a clamped cell at 0 K and at low optical frequency", "program": "The DFT code, with our own scripts for combining those by Veithen, Gonze and Ghosez's formula", "known_error": "In our tests on ten bulk crystals with gaps over 1.5 eV in r²SCAN, a main entry was typically 16% from the measured one and 0.6 to 1.3 times it, but three or four times off against films of AlN and GaN, and other entries were rougher."}, "notes": ["r is in Voigt's notation, with x, y and z along a, b and c. Symmetry gives the entries that aren't listed, and all change sign in the inverted crystal.", "Each largest value is over all polarisations of the light and directions of the field. The field's sense, which isn't given, is the one that makes r positive, and its parts' signs follow that.", "A field E changes the refractive index n by −n³rE/2.", "A direction in square brackets is a lattice vector's.", "The remaining notes are on the crystal's structure and ground state.", "The measured crystal that matches it was made under high pressure, and may be only metastable at normal pressure.", "The gap in r²SCAN is typically 20 to 30% too narrow, by our tests."], "values": {"largest_r_pm_per_V": 1.03, "largest_n3r_pm_per_V": 4.82, "largest_n3r_over_the_permittivity_along_the_field_pm_per_V": 0.49, "of_the_largest_r": {"light_polarised": "along [110]", "field": "along c", "electrons_part_pm_per_V": -0.33, "ions_part_pm_per_V": 1.37, "clamped_permittivity_along_the_field": 9.93, "vibrations_that_give_most": [{"frequency_cm-1": 307, "part_pm_per_V": 1.15, "kinetic_energy": "86% on Li and 13% on O"}, {"frequency_cm-1": 839, "part_pm_per_V": 0.31, "kinetic_energy": "52% on O and 47% on B"}]}, "r_pm_per_V": {"r63": 1.03, "r41": 0.09}, "electrons_parts_pm_per_V": {"r63": -0.33, "r41": -0.32}, "ions_parts_pm_per_V": {"r63": 1.37, "r41": 0.41}, "refractive_indices_for_light_polarised": {"across c": 1.67, "along c": 1.69}}, "structure": {"cell": {"a": 4.177, "c": 6.535}, "sites": [["Li", "4a", 0, 0, 0], ["B", "4b", 0, 0, 0.5], ["O", "8d", 0.3412, 0.25, 0.125]], "relaxed_in": "r²SCAN", "starting_structure": "a measured one from the Crystallography Open Database"}, "ground_state": {"method": "r²SCAN", "program": "dft", "energy_above_hull_meV_per_atom": 0, "magnetic_order": "none"}, "notes_on_the_results": {"notes": ["The electrons' response keeps r²SCAN's own gap, which is about 8.1 eV on its k-mesh, though a mesh can miss the band edges. The cell is clamped, as above its acoustic resonances, so the part that a piezoelectric strain adds is left out.", "The product n³r is largest for about the same light and field as r.", "The ratio of n³r to the clamped permittivity along the field is largest for about the same light and field as r."]}, "run_times": {"this_property": ["r²SCAN DFPT Raman tensors and χ⁽²⁾ with their ground state (8 atoms, 4×4×4 k-mesh, 5×5×5 k-mesh for the density and further k-points of its own for the field's response): 9 s on 16 vCPUs (AMD EPYC).", "r²SCAN DFPT Γ-point phonons, permittivity and Born charges with their ground state (8 atoms, 144 k-points, further k-points of its own for the field's response): 16 s on 4 vCPUs (AMD EPYC).", "Together these used 3.5 vCPU-minutes."]}}